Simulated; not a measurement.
{"formula": "Hf7ZrO16", "space_group": "P1", "property": "infrared spectrum", "method": {"name": "r²SCAN, from the harmonic vibrations at Γ and the Born charges", "program": "dft", "known_error": "In our tests of r²SCAN on 200 measured infrared and Raman lines of 41 crystals, half of the frequencies were within 1.6% and nine in ten within 7%, soft ones worst, but no intensity was compared with a measurement."}, "notes": ["By symmetry, the optical modes are 69A, seen in both Raman and infrared spectra.", "Only a few kinds of bond are examined in naming a mode's motion, so it may also stretch others.", "The lines are at their harmonic, transverse frequencies. Stability away from Γ wasn't calculated. Intensities are areas, averaged over directions and for a mole of the formula as it's written. A relative one has the largest as 100. Only the main shares of the kinetic energy are given.", "The values leave out spin–orbit coupling.", "The remaining notes are on the crystal's structure and ground state.", "The gap in r²SCAN is typically 20 to 30% too narrow, by our tests."], "caution": "Some of these results are doubtful; see the notes after them.", "structure": {"cell": {"a": 7.137, "b": 7.146, "c": 7.276, "alpha": 119.25, "beta": 119.16, "gamma": 90.33}, "sites": [["Hf", "1a", 0, 0, 0], ["Hf", "1a", 0.0167, 0.0165, 0.4999], ["Hf", "1a", 0.0326, 0.5323, 0.5653], ["Hf", "1a", 0.0493, 0.5493, 0.065], ["Hf", "1a", 0.4997, 0.4991, 0.0001], ["Hf", "1a", 0.5324, 0.0313, 0.5646], ["Hf", "1a", 0.5497, 0.0486, 0.0646], ["Zr", "1a", 0.5174, 0.5161, 0.5013], ["O", "1a", 0.0004, 0.8604, 0.6645], ["O", "1a", 0.1216, 0.3709, 0.7642], ["O", "1a", 0.1782, 0.928, 0.3012], ["O", "1a", 0.1861, 0.5481, 0.398], ["O", "1a", 0.3207, 0.1787, 0.1639], ["O", "1a", 0.3693, 0.7268, 0.8975], ["O", "1a", 0.389, 0.1384, 0.8005], ["O", "1a", 0.4096, 0.6602, 0.2634], ["O", "1a", 0.5011, 0.359, 0.6654], ["O", "1a", 0.6224, 0.8726, 0.7653], ["O", "1a", 0.6784, 0.4272, 0.2992], ["O", "1a", 0.6877, 0.0481, 0.3991], ["O", "1a", 0.8202, 0.6811, 0.1643], ["O", "1a", 0.8688, 0.2279, 0.8988], ["O", "1a", 0.8918, 0.6402, 0.802], ["O", "1a", 0.9104, 0.1598, 0.2646]], "relaxed_in": "r²SCAN", "starting_structure": "an ordered model of a disordered alloy, made by putting other elements into a structure from the Materials Project or the Crystallography Open Database and relaxing it with the learned potential PET-OMat"}, "values": {"infrared_active_lines": 69, "strongest_line_cm-1": 393, "its_intensity_km_per_mol": 4262, "total_intensity_km_per_mol": 25498, "highest_polar_longitudinal_frequency_cm-1": 789, "lines": [{"frequency_cm-1": 105, "symmetry": "A", "relative_intensity": 0, "raman_active": true, "kinetic_energy": "Hf 97%"}, {"frequency_cm-1": 105, "symmetry": "A", "relative_intensity": 0, "raman_active": true, "kinetic_energy": "Hf 97%"}, {"frequency_cm-1": 106, "symmetry": "A", "relative_intensity": 0, "raman_active": true, "kinetic_energy": "Hf 96%"}, {"frequency_cm-1": 111, "symmetry": "A", "relative_intensity": 0, "raman_active": true, "kinetic_energy": "Hf 88%"}, {"frequency_cm-1": 115, "symmetry": "A", "relative_intensity": 0, "raman_active": true, "kinetic_energy": "Hf 97%"}, {"frequency_cm-1": 115, "symmetry": "A", "relative_intensity": 0, "raman_active": true, "kinetic_energy": "Hf 97%"}, {"frequency_cm-1": 118, "symmetry": "A", "relative_intensity": 1, "raman_active": true, "kinetic_energy": "Hf 86%"}, {"frequency_cm-1": 120, "symmetry": "A", "relative_intensity": 0, "raman_active": true, "kinetic_energy": "Hf 87%"}, {"frequency_cm-1": 125, "symmetry": "A", "relative_intensity": 2, "raman_active": true, "kinetic_energy": "Hf 82%"}, {"frequency_cm-1": 129, "symmetry": "A", "relative_intensity": 2, "raman_active": true, "kinetic_energy": "Hf 77%"}, {"frequency_cm-1": 136, "symmetry": "A", "relative_intensity": 0, "raman_active": true, "kinetic_energy": "Hf 76%, Zr 20%"}, {"frequency_cm-1": 142, "symmetry": "A", "relative_intensity": 0, "raman_active": true, "kinetic_energy": "Hf 90%"}, {"frequency_cm-1": 151, "symmetry": "A", "relative_intensity": 2, "raman_active": true, "kinetic_energy": "Hf 77%"}, {"frequency_cm-1": 158, "symmetry": "A", "relative_intensity": 2, "raman_active": true, "kinetic_energy": "Hf 69%, Zr 18%"}, {"frequency_cm-1": 163, "symmetry": "A", "relative_intensity": 13, "raman_active": true, "kinetic_energy": "Hf 46%, O 45%"}, {"frequency_cm-1": 220, "symmetry": "A", "relative_intensity": 0, "raman_active": true, "kinetic_energy": "Hf 83%, O 17%"}, {"frequency_cm-1": 224, "symmetry": "A", "relative_intensity": 20, "raman_active": true, "kinetic_energy": "Hf 63%, O 35%"}, {"frequency_cm-1": 227, "symmetry": "A", "relative_intensity": 10, "raman_active": true, "kinetic_energy": "Hf 73%, O 23%"}, {"frequency_cm-1": 229, "symmetry": "A", "relative_intensity": 6, "raman_active": true, "kinetic_energy": "Hf 62%, O 30%"}, {"frequency_cm-1": 232, "symmetry": "A", "relative_intensity": 41, "raman_active": true, "kinetic_energy": "O 58%, Hf 35%"}, {"frequency_cm-1": 250, "symmetry": "A", "relative_intensity": 7, "raman_active": true, "kinetic_energy": "O 40%, Hf 37%, Zr 23%"}, {"frequency_cm-1": 260, "symmetry": "A", "relative_intensity": 16, "raman_active": true, "kinetic_energy": "Hf 45%, O 34%, Zr 21%"}, {"frequency_cm-1": 271, "symmetry": "A", "relative_intensity": 4, "raman_active": true, "kinetic_energy": "O 45%, Hf 36%, Zr 19%"}, {"frequency_cm-1": 277, "symmetry": "A", "relative_intensity": 59, "raman_active": true, "kinetic_energy": "O 68%, Hf 16%, Zr 16%"}, {"frequency_cm-1": 292, "symmetry": "A", "relative_intensity": 0, "raman_active": true, "kinetic_energy": "O 87%"}, {"frequency_cm-1": 296, "symmetry": "A", "relative_intensity": 0, "raman_active": true, "kinetic_energy": "O 75%, Hf 15%"}, {"frequency_cm-1": 297, "symmetry": "A", "relative_intensity": 0, "raman_active": true, "kinetic_energy": "O 78%, Hf 15%"}, {"frequency_cm-1": 300, "symmetry": "A", "relative_intensity": 1, "raman_active": true, "kinetic_energy": "O 73%"}, {"frequency_cm-1": 309, "symmetry": "A", "relative_intensity": 0, "raman_active": true, "kinetic_energy": "O 93%"}, {"frequency_cm-1": 314, "symmetry": "A", "relative_intensity": 24, "raman_active": true, "kinetic_energy": "O 83%", "motion": "stretches Hf–O"}, {"frequency_cm-1": 324, "symmetry": "A", "relative_intensity": 3, "raman_active": true, "kinetic_energy": "O 91%"}, {"frequency_cm-1": 326, "symmetry": "A", "relative_intensity": 2, "raman_active": true, "kinetic_energy": "O 88%", "motion": "stretches Hf–O"}, {"frequency_cm-1": 335, "symmetry": "A", "relative_intensity": 81, "raman_active": true, "kinetic_energy": "O 81%", "motion": "stretches Hf–O"}, {"frequency_cm-1": 376, "symmetry": "A", "relative_intensity": 3, "raman_active": true, "kinetic_energy": "O 100%", "motion": "stretches Hf–O"}, {"frequency_cm-1": 380, "symmetry": "A", "relative_intensity": 76, "raman_active": true, "kinetic_energy": "O 92%", "motion": "stretches Hf–O"}, {"frequency_cm-1": 383, "symmetry": "A", "relative_intensity": 16, "raman_active": true, "kinetic_energy": "O 96%", "motion": "stretches Hf–O"}, {"frequency_cm-1": 385, "symmetry": "A", "relative_intensity": 6, "raman_active": true, "kinetic_energy": "O 96%", "motion": "stretches Hf–O"}, {"frequency_cm-1": 386, "symmetry": "A", "relative_intensity": 1, "raman_active": true, "kinetic_energy": "O 97%", "motion": "stretches Hf–O"}, {"frequency_cm-1": 387, "symmetry": "A", "relative_intensity": 8, "raman_active": true, "kinetic_energy": "O 96%", "motion": "stretches Hf–O"}, {"frequency_cm-1": 393, "symmetry": "A", "relative_intensity": 100, "raman_active": true, "kinetic_energy": "O 91%", "motion": "stretches Hf–O"}, {"frequency_cm-1": 408, "symmetry": "A", "relative_intensity": 0, "raman_active": true, "kinetic_energy": "O 99%"}, {"frequency_cm-1": 459, "symmetry": "A", "relative_intensity": 41, "raman_active": true, "kinetic_energy": "O 97%", "motion": "stretches Hf–O"}, {"frequency_cm-1": 468, "symmetry": "A", "relative_intensity": 0, "raman_active": true, "kinetic_energy": "O 98%", "motion": "stretches Hf–O"}, {"frequency_cm-1": 470, "symmetry": "A", "relative_intensity": 1, "raman_active": true, "kinetic_energy": "O 97%", "motion": "stretches Hf–O"}, {"frequency_cm-1": 473, "symmetry": "A", "relative_intensity": 0, "raman_active": true, "kinetic_energy": "O 98%", "motion": "stretches Hf–O"}, {"frequency_cm-1": 473, "symmetry": "A", "relative_intensity": 1, "raman_active": true, "kinetic_energy": "O 97%", "motion": "stretches Hf–O"}, {"frequency_cm-1": 484, "symmetry": "A", "relative_intensity": 2, "raman_active": true, "kinetic_energy": "O 100%", "motion": "stretches Hf–O"}, {"frequency_cm-1": 486, "symmetry": "A", "relative_intensity": 2, "raman_active": true, "kinetic_energy": "O 100%", "motion": "stretches Hf–O"}, {"frequency_cm-1": 498, "symmetry": "A", "relative_intensity": 0, "raman_active": true, "kinetic_energy": "O 97%", "motion": "stretches Hf–O"}, {"frequency_cm-1": 500, "symmetry": "A", "relative_intensity": 0, "raman_active": true, "kinetic_energy": "O 97%", "motion": "stretches Hf–O"}, {"frequency_cm-1": 503, "symmetry": "A", "relative_intensity": 0, "raman_active": true, "kinetic_energy": "O 97%", "motion": "stretches Hf–O"}, {"frequency_cm-1": 505, "symmetry": "A", "relative_intensity": 0, "raman_active": true, "kinetic_energy": "O 96%", "motion": "stretches Hf–O"}, {"frequency_cm-1": 528, "symmetry": "A", "relative_intensity": 14, "raman_active": true, "kinetic_energy": "O 99%"}, {"frequency_cm-1": 541, "symmetry": "A", "relative_intensity": 0, "raman_active": true, "kinetic_energy": "O 98%", "motion": "stretches Hf–O"}, {"frequency_cm-1": 543, "symmetry": "A", "relative_intensity": 0, "raman_active": true, "kinetic_energy": "O 98%", "motion": "stretches Hf–O"}, {"frequency_cm-1": 545, "symmetry": "A", "relative_intensity": 0, "raman_active": true, "kinetic_energy": "O 98%", "motion": "stretches Hf–O"}, {"frequency_cm-1": 546, "symmetry": "A", "relative_intensity": 0, "raman_active": true, "kinetic_energy": "O 98%", "motion": "stretches Hf–O"}, {"frequency_cm-1": 552, "symmetry": "A", "relative_intensity": 2, "raman_active": true, "kinetic_energy": "O 99%", "motion": "stretches Hf–O"}, {"frequency_cm-1": 583, "symmetry": "A", "relative_intensity": 0, "raman_active": true, "kinetic_energy": "O 99%", "motion": "stretches Hf–O"}, {"frequency_cm-1": 595, "symmetry": "A", "relative_intensity": 3, "raman_active": true, "kinetic_energy": "O 99%", "motion": "stretches Hf–O"}, {"frequency_cm-1": 635, "symmetry": "A", "relative_intensity": 6, "raman_active": true, "kinetic_energy": "O 99%", "motion": "stretches Hf–O"}, {"frequency_cm-1": 657, "symmetry": "A", "relative_intensity": 0, "raman_active": true, "kinetic_energy": "O 99%", "motion": "stretches Hf–O"}, {"frequency_cm-1": 681, "symmetry": "A", "relative_intensity": 0, "raman_active": true, "kinetic_energy": "O 100%", "motion": "stretches Hf–O"}, {"frequency_cm-1": 695, "symmetry": "A", "relative_intensity": 0, "raman_active": true, "kinetic_energy": "O 100%", "motion": "stretches Hf–O"}, {"frequency_cm-1": 698, "symmetry": "A", "relative_intensity": 0, "raman_active": true, "kinetic_energy": "O 100%", "motion": "stretches Hf–O"}, {"frequency_cm-1": 699, "symmetry": "A", "relative_intensity": 0, "raman_active": true, "kinetic_energy": "O 99%", "motion": "stretches Hf–O"}, {"frequency_cm-1": 699, "symmetry": "A", "relative_intensity": 0, "raman_active": true, "kinetic_energy": "O 99%", "motion": "stretches Hf–O"}, {"frequency_cm-1": 701, "symmetry": "A", "relative_intensity": 0, "raman_active": true, "kinetic_energy": "O 99%", "motion": "stretches Hf–O"}, {"frequency_cm-1": 739, "symmetry": "A", "relative_intensity": 14, "raman_active": true, "kinetic_energy": "O 100%", "motion": "stretches Hf–O"}]}, "ground_state": {"method": "r²SCAN", "program": "dft", "energy_above_hull_meV_per_atom": 20, "magnetic_order": "none"}, "notes_on_the_results": {"notes": ["The second strongest line, at 335 cm⁻¹, is 81% as strong as the strongest, so a small error could make them change places.", "The Born charges, as means over directions and each element's atoms, are 5.22 for Hf, 5.31 for Zr and −2.61 for O. A line's dipole needn't follow from the mean Born charges, since their principal values run from −3.85 to −1.40 for O."]}, "run_times": {"this_property": ["r²SCAN DFPT Γ-point phonons, permittivity and Born charges with their ground state (24 atoms, 48 k-points, further k-points of its own for the field's response): 2.4 min on 16 vCPUs (AMD EPYC)."]}}